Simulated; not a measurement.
{"material": "amorphous Zr₅₁Ba₂₈Ti₂₁ oxide", "nominal_atomic_percent": {"Ba": 10.29, "O": 63.24, "Ti": 7.72, "Zr": 18.75}, "how_its_cells_were_made": "The learned potential PET-MAD-S 1.6 cooled 6 melts of about 101 atoms (starting temperature 4000 to 4500 K) at 87 to 99 K/ps, with its pressure corrected to DFT's, to 45% of their starting temperature, and then to 300 K in a few ps. VASP, in r²SCAN+rVV10 without spin, then relaxed each glass's atoms and volume at 0 K. Springs kept the hot anions from pairing. So fast a quench leaves more disorder than a real glass has, and the composition may really crystallise or unmix.", "cell": "Number 3 of 6. One cell's values scatter about the glass's.", "atoms_in_the_cell": {"Ba": 10, "O": 64, "Ti": 8, "Zr": 19}, "structure": {"method": "A learned potential's quench, last relaxed in r²SCAN+rVV10 by our DFT code.", "cubic_cell_side_angstrom": 11.387, "positions_angstrom": {"Ba": [[7.72, 4.21, 6.79], [10.73, 9.63, 8.5], [7.21, 7.14, 11.04], [3.22, 7.31, 1.99], [7.02, 9.25, 2.95], [9.03, 0.7, 4.23], [5.86, 2.29, 9.69], [4.73, 11.38, 4.95], [0.15, 5.82, 8.01], [3.28, 3.9, 5.01]], "O": [[1.67, 4.11, 9.19], [10.78, 2.47, 10.12], [9.05, 7.94, 9.3], [0.71, 4.66, 5.61], [1.98, 11.36, 1.87], [2.99, 9.25, 11.3], [3.16, 6.56, 9.2], [8.98, 8.93, 6.6], [6.15, 0.28, 7.38], [3.33, 2.87, 10.87], [1.43, 5.37, 0.35], [4.87, 8.69, 9.56], [1.34, 8.37, 3.96], [8.15, 11.32, 1.92], [2.21, 10.56, 5.55], [7.53, 3.27, 2.53], [2.63, 6.51, 5.05], [9.48, 7.72, 0.84], [0.97, 1.79, 5.39], [10.21, 3.99, 1.32], [8.99, 6.36, 6.93], [9.1, 0.55, 6.75], [5.28, 5.23, 6.26], [7.23, 10.45, 5.24], [7.32, 7.29, 4.92], [10.67, 10.67, 11.17], [1.72, 8.32, 7.43], [2.87, 1.61, 8.02], [4.97, 0.19, 1.25], [4.58, 5.49, 0.48], [3.7, 10.08, 7.58], [11.13, 7.36, 5.78], [3.14, 1.79, 3.35], [8.04, 1.77, 0.1], [11.1, 2.93, 3.44], [8.75, 0.09, 9.26], [6.79, 6.48, 8.51], [11.22, 6.35, 2.2], [7.14, 9.9, 11.22], [4.47, 8.61, 4.3], [4.68, 4.45, 9.01], [5.17, 5.6, 3.33], [9.8, 5.86, 4.17], [0.6, 8.87, 1.42], [5.02, 11.29, 9.85], [2.08, 0.85, 10.97], [6.44, 1.19, 3.73], [0.3, 0.87, 8.22], [10.12, 5.49, 10.42], [9.17, 3.23, 4.94], [1.75, 4.88, 3.08], [9.74, 8.53, 3.56], [5.13, 2.84, 1.42], [4.43, 7.66, 6.71], [10.44, 3.24, 7.2], [1.45, 2.6, 1.53], [6.91, 9.3, 7.99], [8.36, 3.1, 9.02], [5.39, 8.36, 1.27], [1.67, 10.34, 9.27], [11.28, 11.06, 3.46], [7.3, 4.5, 11.38], [0.81, 7.86, 10.09], [7.99, 5.9, 2.28]], "Ti": [[0.08, 9.32, 3.07], [0.74, 4.23, 1.71], [8.04, 7.76, 7.93], [9.34, 7.43, 5.49], [9.46, 6.98, 2.48], [7.72, 10.7, 6.89], [11.1, 3.15, 5.52], [5.31, 10.28, 8.42]], "Zr": [[9.77, 1.67, 8.44], [5.39, 6.86, 4.93], [3.32, 1.58, 1.17], [9.1, 3.69, 10.87], [6.67, 1.43, 1.87], [0.74, 6.28, 4.32], [1.99, 0.02, 7.4], [3.22, 4.82, 10.41], [5.05, 9.85, 0.03], [2.76, 8.59, 9.21], [1.17, 1.33, 3.32], [2.75, 8.53, 5.73], [9.2, 4.11, 3.13], [1.28, 10.44, 0.09], [11.2, 6.84, 0.03], [4.89, 6.2, 8.04], [6.01, 4.65, 1.65], [1.48, 2.19, 9.56], [8.7, 11.17, 11.27]]}}, "density": {"method": "The volume that VASP's r²SCAN+rVV10 gave after the learned potential's quench.", "known_error": "It was 4% from the measured density (root mean square) in 45 oxide glasses and dense films.", "g_per_cm3": 5.08}, "thermal_conductivity": {"method": "Calculated by the harmonic theory of Allen and Feldman, in r²SCAN+rVV10 without spin, by our plane-wave PAW DFT code. That relaxed the cell's atoms again at its volume, to 0.003 eV/Å, and found its force constants by perturbation theory, at 500 eV and Γ. They were interpolated to 4×4×4 wavevectors, with the long-ranged forces of the Born charges. A mode's diffusivity sums its couplings to the others by the heat flux, and we gave that sum's delta function a Gaussian's standard deviation of 1 meV, which is four spacings of the lower half of the modes. The modes have Bose–Einstein statistics, and the structure is frozen at every temperature. Anharmonicity, the long free paths of sound waves, any electrons' heat and a film's interfaces are left out.", "known_error": "It usually reads low, and it failed its check on films. For about 55 bulk oxide glasses at room temperature, it gave a median 0.8 of the measured value, and 0.65 to 1.1 for eight in ten. About a quarter of those were measured as diffusivities, which we multiplied by our own heat capacities. For 19 oxide and nitride films the median was 0.8 too, but that range was 0.5 to 1.6, and it predicted the changes between one laboratory's films no better than assuming none. In–Zn and In–Ga–Zn oxides read 0.45 to 0.75, and no oxide of Hf or Zr could be checked. Other temperatures are nearly unchecked, and the cold values can be much lower still, as Si₃N₄'s was at 100 K.", "cautions": ["Some of these results are doubtful; see the notes after them."], "at_300_k_w_per_m_k": 0.77, "along_x_y_and_z_at_300_k_w_per_m_k": [0.77, 0.771, 0.771], "by_temperature_w_per_m_k": {"100 K": 0.397, "150 K": 0.541, "200 K": 0.644, "250 K": 0.718, "300 K": 0.77, "400 K": 0.836, "500 K": 0.872, "600 K": 0.893}, "notes_on_the_results": {"cautions": ["In this cell, some interpolated modes away from Γ are imaginary, and are left out."]}}, "dielectric_response": {"method": "Perturbation theory in r²SCAN+rVV10 by our DFT code, on a shifted 2×2×2 mesh, with the ions' part from the harmonic modes at Γ. One soft mode can dominate that part in a cell.", "known_error": "These weren't themselves checked against measurements. In 356 oxide cells both constants were a median 2% above those of a method in VASP, whose static constant erred by about 25% against measured oxides. That one was 1.6 to 1.8 times too high for five of nine films with much La or Zr, and only 0.4 to 0.6 of the four highest measured constants, those of Nb₂O₅, SrTa₂O₆, LaLuO₃ and a bismuth borate.", "electronic_dielectric_constant": 4.2, "static_dielectric_constant": 19.7, "mean_born_charges_e": {"Ba": 2.82, "O": -2.47, "Ti": 4.24, "Zr": 5.06}}, "run_times": ["r²SCAN+rVV10 relaxation, perturbation theory with a field and Allen–Feldman sums in our DFT code (101 atoms): 818 s on 16 vCPUs (AMD EPYC)."]}